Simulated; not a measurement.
{"formula": "CaNbWO6", "space_group": "Pc", "property": "Bader charges", "method": {"name": "r²SCAN+U (U = 3 eV on W), with Bader's analysis of the density", "program": "our DFT code", "known_error": "In our tests on over 100 crystals, our DFT code's and VASP's mean charges of an element differed by 0.01 e in the median, and by about 0.3 e at most, in perchlorates, where our DFT code's match a calculation with all the electrons."}, "notes": ["A Bader charge is not an oxidation state: in a salt it's usually smaller, and in an alloy it also counts how the atoms share the space.", "Our own script averages the atoms' charges, and gives any maximum of the density on a bond between two like atoms of a non-metal or metalloid to those atoms.", "The values leave out spin–orbit coupling.", "The remaining notes are on the crystal's structure and ground state.", "The gap in r²SCAN+U may be too narrow, but a U on Mo or W can also open a gap in a crystal that is really a metal.", "The magnetic orders were compared without spin–orbit coupling, which is strong on W, and can change which is lowest.", "r²SCAN+U can choose the wrong magnetic order, or give one to a crystal that really has none.", "A U can give moments to a compound with one d electron that really has none, as it does the metal SrVO₃, and VO₂, whose ions really pair.", "With a U, an order of the d orbitals can distort a crystal far more than it really does."], "caution": "The crystal's structure or ground state is in some doubt; see the notes after the results.", "structure": {"cell": {"a": 4.866, "b": 4.89, "c": 10.587, "beta": 115.78}, "sites": [["Ca", "2a", 0, 0.248, 0], ["Nb", "2a", 0.3112, 0.2343, 0.3287], ["W", "2a", 0.6708, 0.2702, 0.6697], ["O", "2a", 0.0215, 0.4701, 0.812], ["O", "2a", 0.3228, 0.0798, 0.4997], ["O", "2a", 0.4066, 0.4467, 0.1923], ["O", "2a", 0.5977, 0.0579, 0.8026], ["O", "2a", 0.691, 0.4154, 0.5085], ["O", "2a", 0.9877, 0.0305, 0.1923]], "relaxed_in": "r²SCAN+U (U = 3 eV on W)", "starting_structure": "a calculated one from the Alexandria database"}, "values": {"mean_charges_e": {"Ca": 1.61, "Nb": 2.84, "W": 2.93, "O": -1.23}, "mean_basin_volumes_Å3": {"Ca": 11.3, "Nb": 9.4, "W": 9.9, "O": 13.8}}, "ground_state": {"method": "r²SCAN+U", "program": "our DFT code", "energy_above_hull_meV_per_atom": 100, "magnetic_order": "antiferromagnetic"}, "notes_on_the_results": {"notes": ["The remaining notes are on the crystal's structure and ground state.", "The crystal's relaxation began in space group P4_2nm with 18 atoms in the primitive cell, and didn't keep that symmetry.", "Against the structure on which the magnetic orders were first compared, the lowest one's relaxation strains the crystal by up to 1.6% and shifts atoms by up to 0.12 Å."]}, "run_times": {"this_property": ["Our DFT code, r²SCAN+U single point with Bader charges (36 atoms, 90 k-points, spin-polarised): 3.4 min on 16 vCPUs (AMD EPYC)."]}}